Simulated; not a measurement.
{"formula": "Na2PtH2", "space_group": "I4/mmm", "property": "band gap", "method": {"name": "HSE06, without phonons or spin–orbit coupling, but for the values that name the coupling", "program": "dft", "known_error": "In our tests HSE06 closed several narrow gaps, of up to 0.3 eV, and an optical one of 0.75 eV. A zero can also be false where the real crystal has a lower symmetry."}, "structure": {"cell": {"a": 3.595, "c": 10.972}, "sites": [["Na", "4e", 0, 0, 0.3648], ["Pt", "2a", 0, 0, 0], ["H", "4e", 0, 0, 0.1513]], "relaxed_in": "r²SCAN", "starting_structure": "a calculated one, made by putting other elements into a structure from the Materials Project or the Crystallography Open Database and relaxing it with the learned potential PET-OMat"}, "values": {"band_gap_eV": 0.0, "band_gap_with_spin_orbit_eV": 0.0}, "ground_state": {"method": "r²SCAN", "program": "dft", "energy_above_hull_meV_per_atom": 2, "band_gap_eV": 0.0, "band_gap_with_spin_orbit_eV": 0.0, "magnetic_order": "none"}, "notes_on_the_results": {"notes": ["The valence and conduction bands overlap, by at least 0.31 eV.", "When HSE06 is made self-consistent with spin–orbit coupling, any gap is still under 0.05 eV."]}, "run_times": {"this_property": ["HSE06 single point with band energies (5 atoms, 243 k-points, bands at 4 k-points): 7 s on 16 vCPUs (Intel Xeon).", "HSE06 single point (5 atoms, 243 k-points): 8 s on 16 vCPUs (Intel Xeon).", "HSE06+SOC single point with band energies (5 atoms, 243 k-points, bands at 2 k-points): 59 s on 16 vCPUs (Intel Xeon).", "Together these used 20 vCPU-minutes."]}}